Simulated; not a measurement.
{"formula": "C10H9AgF3N3O3S", "space_group": "P-1", "property": "relaxed structure and formation energy", "method": {"name": "r²SCAN+rVV10", "program": "dft", "known_error": "On molecular and organic crystals with hydrogen in our tests, none with a Hubbard U, it put 14 formation energies 0.1 eV per atom below their measured enthalpies, and made volumes 5% too small, on average. Its competing phases and elements may have used any of our builds. Put on one zero, their energies agreed within 0.13 meV per atom in nine of ten, but about one magnetic run in fifty ended in another state."}, "notes": ["The hull is built from a list of measured and predicted phases of these elements, in the same method. Most of those were relaxed by a learned potential and then loosely by DFT, which in a few left the potential's cell as it was.", "In our tests the cohesive energies of 22 transition metals missed by 0.4 eV per atom on average, and a compound carries its elements' errors in proportion.", "The formation energy leaves out zero-point energy, which matters with so much hydrogen.", "An organic compound can lie far above the hull and still keep, since its bonds change only over high barriers.", "The groups are judged by their atoms' distances, and leave out bonds to metals.", "A label such as C1 counts that element's sites, in the structure's order.", "The formation energy is relative to fcc Ag, graphite, O₂ molecules, N₂ molecules, H₂ molecules, orthorhombic S₈ and F₂ molecules.", "Our list of phases has no other structure of this formula, so none was compared.", "r²SCAN+rVV10 puts Cu's and Ag's filled d levels too high, so such a compound's gap is typically 0.6 to 1.1 eV too narrow, and can close."], "values": {"formation_energy_eV_per_atom": -0.402, "energy_above_hull_meV_per_atom": 324, "cohesive_energy_eV_per_atom": 4.73, "band_gap_eV": 3.53, "gap_is_direct": true, "least_direct_gap_eV": 3.53, "density_g_per_cm3": 2.13, "volume_Å3_per_atom": 10.84, "magnetic_order": "none", "covalent_groups_of_non_metals_per_formula_unit": {"C7H6N2": 1, "C2H3N": 1, "CF3O3S": 1}, "dimensions_of_bonding": 1, "is_polar": false, "nearest_neighbours_Å": {"C–H": 1.08, "C–N": 1.15, "C–F": 1.34, "O–S": 1.45, "Ag–N": 2.16}, "neighbours": {"Ag": "3 N (1 at 2.16, 1 at 2.25 and 1 at 2.26 Å) and 1 O at 2.55 Å [AgN₃O, with angles of 90 to 128°]", "C1": "2 H at 1.09 and 1.10 Å (107° apart) and 2 C at 1.44 and 1.51 Å (C–C–C 114°)", "C2 and C3": "1 N at 1.15 Å and 1 C at 1.44 Å (N–C–C 179°)", "C4": "1 N at 1.34 Å and 2 C at 1.39 and 1.51 Å", "C5": "3 F at 1.34 Å and 1 S at 1.84 Å", "C6, C9 and C10": "1 H at 1.08 Å and 2 C at 1.38 to 1.39 Å (C–C–C 118 to 119°)", "C7": "1 H at 1.08 Å, 1 N at 1.34 Å and 1 C at 1.38 Å (N–C–C 123°)", "C8": "3 H at 1.09 Å and 1 C at 1.44 Å", "O1 and O2": "1 S at 1.45 Å", "O3": "1 S at 1.46 Å and 1 Ag at 2.55 Å (S–O–Ag 115°)", "N1 and N2": "1 C at 1.15 Å and 1 Ag at 2.16 to 2.25 Å (C–N–Ag 158 to 161°)", "N3": "2 C at 1.34 Å (118° apart) and 1 Ag at 2.26 Å", "H1, H2, H3, H4, H5, H6, H7, H8 and H9": "1 C at 1.08 to 1.10 Å", "S": "3 O (2 at 1.45 and 1 at 1.46 Å) and 1 C at 1.84 Å", "F1, F2 and F3": "1 C at 1.34 Å"}, "lowest_mixture_of_other_formulas": [{"formula": "NH4HF2", "space_group": "Pmna", "share_of_atoms": 0.4, "formation_energy_eV_per_atom": -1.183, "structure_is_from": "the Materials Project"}, {"formula": "C", "share_of_atoms": 0.258}, {"formula": "C3H3O3N3", "space_group": "C2/c", "share_of_atoms": 0.2, "formation_energy_eV_per_atom": -0.711, "structure_is_from": "the Materials Project"}, {"formula": "CO2", "space_group": "Pa-3", "share_of_atoms": 0.075, "formation_energy_eV_per_atom": -1.384, "structure_is_from": "the Materials Project"}, {"formula": "AgS2", "space_group": "Pa-3", "share_of_atoms": 0.033, "formation_energy_eV_per_atom": -0.093, "structure_is_by_analogy": true}, {"formula": "Ag2S", "space_group": "P2_1/c", "share_of_atoms": 0.033, "formation_energy_eV_per_atom": -0.107, "structure_is_from": "the Materials Project"}], "energy_above_that_mixture_meV_per_atom": 324}, "structure": {"cell": {"a": 7.599, "b": 7.922, "c": 11.637, "alpha": 89.06, "beta": 97.56, "gamma": 110.47}, "sites": [["Ag", "2i", 0.1601, 0.413, 0.2271], ["C", "2i", 0.1067, 0.8019, 0.163], ["C", "2i", 0.154, -0.0064, 0.1806], ["C", "2i", 0.1576, 0.642, 0.5998], ["C", "2i", 0.1948, 0.7529, 0.0655], ["C", "2i", 0.2033, 0.1643, 0.5975], ["C", "2i", 0.249, 0.8655, 0.974], ["C", "2i", 0.2887, 0.5378, 0.9875], ["C", "2i", 0.3262, 0.706, 0.5446], ["C", "2i", 0.3265, 0.8095, 0.8868], ["C", "2i", 0.3463, 0.6418, 0.8933], ["O", "2i", 0.3202, 0.2219, 0.8189], ["O", "2i", 0.4844, 0.8651, 0.3036], ["O", "2i", 0.505, 0.563, 0.3162], ["N", "2i", 0.0227, 0.5935, 0.6444], ["N", "2i", 0.1903, 0.1464, 0.1941], ["N", "2i", 0.2148, 0.5912, 0.0724], ["H", "2i", 0.0484, 0.2593, 0.8517], ["H", "2i", 0.1546, 0.749, 0.2438], ["H", "2i", 0.234, 0.9965, 0.9706], ["H", "2i", 0.313, 0.8009, 0.478], ["H", "2i", 0.3037, 0.4068, 0.9967], ["H", "2i", 0.3721, 0.8977, 0.8159], ["H", "2i", 0.4056, 0.5913, 0.8276], ["H", "2i", 0.4477, 0.7738, 0.6094], ["H", "2i", 0.35, 0.5935, 0.5046], ["S", "2i", 0.4065, 0.2488, 0.7128], ["F", "2i", 0.0745, 0.2419, 0.6068], ["F", "2i", 0.1185, 0.9862, 0.6052], ["F", "2i", 0.2595, 0.1977, 0.4927]], "relaxed_in": "r²SCAN+rVV10", "before_relaxation": {"source": "a measured one from the Crystallography Open Database", "space_group": "P-1", "cell": {"a": 7.763, "b": 8.058, "c": 12.046, "alpha": 90.53, "beta": 95.52, "gamma": 111.78}, "sites": [["Ag", "2i", 0.1625, 0.4267, 0.22], ["C", "2i", 0.1209, 0.8136, 0.1614], ["C", "2i", 0.1531, 0.0045, 0.1686], ["C", "2i", 0.1535, 0.6487, 0.6032], ["C", "2i", 0.202, 0.7606, 0.0642], ["C", "2i", 0.2083, 0.1704, 0.6033], ["C", "2i", 0.2534, 0.8665, 0.9738], ["C", "2i", 0.2874, 0.5431, 0.9864], ["C", "2i", 0.3217, 0.7082, 0.5468], ["C", "2i", 0.3262, 0.807, 0.8876], ["C", "2i", 0.3429, 0.6415, 0.8939], ["O", "2i", 0.3099, 0.2189, 0.8154], ["O", "2i", 0.499, 0.8703, 0.3035], ["O", "2i", 0.4996, 0.5688, 0.3087], ["N", "2i", 0.0234, 0.6031, 0.6493], ["N", "2i", 0.1771, 0.1524, 0.175], ["N", "2i", 0.2184, 0.5999, 0.071], ["H", "2i", 0.0098, 0.2524, 0.8462], ["H", "2i", 0.1759, 0.7845, 0.2285], ["H", "2i", 0.2389, 0.9785, 0.9707], ["H", "2i", 0.2879, 0.6891, 0.4683], ["H", "2i", 0.2983, 0.4296, 0.9903], ["H", "2i", 0.3641, 0.8784, 0.8255], ["H", "2i", 0.3914, 0.5971, 0.836], ["H", "2i", 0.3905, 0.8314, 0.5641], ["H", "2i", 0.3955, 0.6411, 0.5702], ["S", "2i", 0.4013, 0.2456, 0.7148], ["F", "2i", 0.0939, 0.2578, 0.6105], ["F", "2i", 0.1077, 0.9977, 0.6103], ["F", "2i", 0.2687, 0.1954, 0.5032]]}}, "measured": ["The calculation began from the structure of COD 7024219 (Dalton transactions, 2010, doi:10.1039/b913173f)."], "notes_on_the_results": {"notes": ["DFT reaches this structure both by itself and after a learned potential has taken the relaxation's first steps. No distortion of lower symmetry was looked for, except any that an order of spins or orbitals brings, so the crystal may be unstable against one.", "Its volume ends 7% smaller than in the measured structure from which it began. The calculation leaves out thermal and zero-point expansion.", "Through its 1 O and 3 N, Ag shares a corner with 1 S. Through its 3 O, S shares a corner with 1 Ag. That count leaves out C and F.", "The strongest bonds, judged by their lengths, form chains, and the shortest contact between those is O–H at 2.27 Å. Between atoms other than H it is F–F at 2.82 Å.", "No moments survive from a start with parallel spins.", "The band gap is direct, at the zone-boundary point k = (−0.5, 0.5, 0.5). The valence bands are as high at the zone-boundary point k = (0, 0.5, −0.5), to within 0.01 eV. Here k is in the reciprocal axes of the conventional cell."]}, "run_times": {"relaxation_and_ground_state": ["The learned potential PET-MAD, first guess at the structure, which DFT may not use (60 atoms): 36 s on 4 vCPUs (AMD EPYC).", "r²SCAN+rVV10 single point, 2 runs (60 atoms, 18 k-points, spin-polarised): 22 to 24 s each on 16 vCPUs (AMD EPYC).", "r²SCAN+rVV10 relaxation, 5 runs (60 atoms): from 15 s (18 k-points, 2 steps) to 83 s (18 k-points, 19 steps) on 16 vCPUs (AMD EPYC), summing to 4.0 min.", "r²SCAN+rVV10 single point with band energies, 2 runs (60 atoms, 18 k-points): 20 s (bands at 29 k-points) and 34 s (bands at 96 k-points) on 16 vCPUs (AMD EPYC).", "Together these used 92 vCPU-minutes."]}}